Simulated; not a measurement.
{"formula": "MgIn8Ga6", "space_group": "R-3", "property": "Bader charges", "method": {"name": "r²SCAN, with Bader's analysis of the density", "program": "our DFT code", "known_error": "In our tests on over 100 crystals, our DFT code's and VASP's mean charges of an element differed by 0.01 e in the median, and by about 0.3 e at most, in perchlorates, where our DFT code's match a calculation with all the electrons."}, "notes": ["Sites are numbered by element in the order of the structure's list, and are given only where an element's atoms differ by 0.05 e or more.", "A Bader charge is not an oxidation state: in a salt it's usually smaller, and in an alloy it also counts how the atoms share the space.", "Our own script averages the atoms' charges, and gives any maximum of the density on a bond between two like atoms of a non-metal or metalloid to those atoms.", "Electrons between the atoms, as in an electride, count as an atom's unless the density has a maximum there."], "caution": "The crystal's structure or ground state is in some doubt; see the notes after the results.", "structure": {"cell": {"a": 7.559, "c": 21.914}, "sites": [["Mg", "3a", 0, 0, 0], ["In", "6c", 0, 0, 0.3335], ["In", "18f", -0.0019, 0.3342, 0.2084], ["Ga", "18f", 0.0002, 0.6647, 0.9301]], "relaxed_in": "r²SCAN", "starting_structure": "a calculated one from the Alexandria database"}, "values": {"mean_charges_e": {"Mg": 1.42, "In": 0.15, "Ga": -0.44}, "charges_of_unlike_sites_e": {"In1": 0.27, "In2": 0.11}, "mean_basin_volumes_Å3": {"Mg": 9.3, "In": 25.6, "Ga": 24.5}}, "ground_state": {"method": "r²SCAN", "program": "our DFT code", "energy_above_hull_meV_per_atom": 93, "magnetic_order": "none"}, "notes_on_the_results": {"notes": ["The remaining notes are on the crystal's structure and ground state.", "The crystal's relaxation moved far from the starting structure."]}, "run_times": {"this_property": ["Our DFT code, r²SCAN single point with Bader charges (15 atoms, 320 k-points): 14 s on 16 vCPUs (Intel Xeon)."]}}